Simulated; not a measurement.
{"formula": "Ca3AlP3", "space_group": "Pnma", "property": "lattice thermal conductivity", "of": {"temperature_K": 300}, "method": {"name": "the phonons' Boltzmann equation with three-phonon, four-phonon and isotope scattering, and wave-like tunnelling between branches, on forces from r²SCAN", "program": "The DFT code, phono3py 4.13 and FourPhonon 1.3, with our own scripts for the force constants", "known_error": "In our test of r²SCAN near 300 K on 44 crystals that are bonded in three dimensions, it lay typically 13% above single crystals' measured values and 50% above polycrystals', and one in ten was off by a factor of 2."}, "notes": ["The crystal is taken as perfectly ordered, and any mixing of its elements on one kind of site, as in a solid solution, would usually lower the conductivity, and greatly if their masses differ widely.", "The conductivity is a mean over directions, for the perfect lattice as it is at 0 K, whether or not that survives to this temperature.", "The force constants were fitted to the forces in 50 randomly displaced supercells, with Born charges found by perturbation theory with r²SCAN.", "The strongest bonds set the cubic forces' share, which says little of a loosely held atom.", "The carriers' medians are weighted by the heat that each mode carries, and that of the free path needn't be the product of the other two. These medians follow whichever modes still carry the heat, so more scattering can raise them.", "The carriers' speed along a direction is only its part that way, and the figures that name no direction are of the mean.", "Branches are counted from the lowest at each wavevector.", "The phonons' mesh has 195 wavevectors, and a listed mode's share of the heat is that of all its equivalent wavevectors together. The modes nearest Γ also stand for the longer waves that the mesh misses, so their shares, and those of the lowest frequencies, depend on the mesh.", "Tunnelling between branches is in the conductivity, and is left out of the shares of the heat and of the medians.", "An element's sites are numbered in the order in which the structure lists them.", "Wavevectors q are in the reciprocal axes of the conventional cell.", "The remaining notes are on the crystal's structure and ground state.", "The gap in r²SCAN is typically 20 to 30% too narrow, by our tests."], "caution": "The crystal's structure or ground state is in some doubt; see the notes after the results.", "values": {"conductivity_W_per_m_K": 3.3, "conductivity_by_axis_W_per_m_K": {"a": 2.2, "b": 5.2, "c": 2.4}, "isotopically_pure_conductivity_W_per_m_K": 3.3, "conductivity_in_100_nm_grains_W_per_m_K": 2.5, "conductivity_by_axis_within_one_100_nm_grain_W_per_m_K": {"a": 1.6, "b": 4.1, "c": 1.8}, "frequency_below_which_heat_is_carried_in_100_nm_grains_cm-1": {"50%": 91, "90%": 209}, "percent_of_heat_by_the_lowest_three_branches_in_100_nm_grains": 39, "lattice_thermal_diffusivity_mm2_per_s": 2.0, "isochoric_heat_capacity_MJ_per_m3_K": 1.64, "heat_carriers": {"median_free_path_nm": 16, "median_speed_km_per_s": 2.9, "median_lifetime_ps": 5.2, "percent_of_heat_capacity_that_carries_half_the_heat": 1.3}, "heat_carriers_along_the_best_direction": {"median_speed_km_per_s": 2.1, "median_lifetime_ps": 4.5, "percent_of_heat_capacity_that_carries_half_the_heat": 1.5}, "heat_carriers_along_the_worst_direction": {"median_speed_km_per_s": 1.9, "median_lifetime_ps": 6.9, "percent_of_heat_capacity_that_carries_half_the_heat": 0.47}, "frequency_below_which_heat_is_carried_cm-1": {"50%": 73, "90%": 192}, "percent_of_heat_by_frequency_cm-1": {"0 to 25": 5, "25 to 50": 27, "50 to 75": 20, "75 to 100": 14, "100 to 125": 10, "125 to 150": 7, "150 to 175": 5, "175 to 200": 3, "200 to 225": 3, "225 to 250": 1, "over 250": 5}, "percent_of_heat_by_branch": {"1": 18, "2": 17, "3": 14, "4": 6, "5": 5, "6": 2, "7 to 84": 37}, "modes_that_carry_the_most_heat": [{"branch": 3, "at": "q = (0, 1/13, 0)", "equivalent_wavevectors": 2, "frequency_cm-1": 44, "speed_km_per_s": 6.9, "lifetime_ps": 27, "percent_of_heat": 4.8}, {"branch": 3, "at": "q = (1/5, 1/13, 0)", "equivalent_wavevectors": 4, "frequency_cm-1": 55, "speed_km_per_s": 6.3, "lifetime_ps": 10, "percent_of_heat": 2.6}, {"branch": 3, "at": "q = (1/5, 0, 0)", "equivalent_wavevectors": 2, "frequency_cm-1": 31, "speed_km_per_s": 5.3, "lifetime_ps": 26, "percent_of_heat": 2.2}, {"branch": 2, "at": "q = (1/5, 0, 0)", "equivalent_wavevectors": 2, "frequency_cm-1": 21, "speed_km_per_s": 3.7, "lifetime_ps": 48, "percent_of_heat": 2.0}, {"branch": 2, "at": "q = (1/5, 1/13, 1/3)", "equivalent_wavevectors": 8, "frequency_cm-1": 45, "speed_km_per_s": 3.4, "lifetime_ps": 12, "percent_of_heat": 2.0}, {"branch": 3, "at": "q = (0, 0, 1/3)", "equivalent_wavevectors": 2, "frequency_cm-1": 51, "speed_km_per_s": 5.6, "lifetime_ps": 11, "percent_of_heat": 1.9}, {"branch": 4, "at": "q = (0, 1/13, 1/3)", "equivalent_wavevectors": 4, "frequency_cm-1": 67, "speed_km_per_s": 5.9, "lifetime_ps": 6.6, "percent_of_heat": 1.9}, {"branch": 1, "at": "q = (0, 0, 1/3)", "equivalent_wavevectors": 2, "frequency_cm-1": 32, "speed_km_per_s": 3.5, "lifetime_ps": 26, "percent_of_heat": 1.8}], "heat_capacity_weighted_anharmonic_linewidth_percent_of_frequency": 1.3, "cubic_forces_at_classical_thermal_displacements_percent_of_harmonic": 18, "four_phonon_percent_of_heat_carrying_phonons_scattering": 6, "tunnelling_percent_of_conductivity": 9}, "structure": {"cell": {"a": 11.985, "b": 4.072, "c": 13.081}, "sites": [["Ca", "4c", 0.0716, 0.25, 0.1043], ["Ca", "4c", 0.2732, 0.25, 0.2902], ["Ca", "4c", 0.3548, 0.25, 0.001], ["Al", "4c", 0.0568, 0.25, 0.7027], ["P", "4c", 0.0414, 0.25, 0.3506], ["P", "4c", 0.0976, 0.25, 0.8822], ["P", "4c", 0.24, 0.25, 0.6271]], "relaxed_in": "r²SCAN", "starting_structure": "a calculated one from the Alexandria database"}, "ground_state": {"method": "r²SCAN", "program": "dft", "energy_above_hull_meV_per_atom": 0, "magnetic_order": "none"}, "notes_on_the_results": {"notes": ["The conductivity would be 6% higher without four-phonon scattering, and 1% lower in the relaxation-time approximation.", "Our own correction for the longest sound waves, which phono3py's mesh samples poorly, gives 12% of the conductivity.", "The grains' walls are taken to scatter every phonon. The conductivity in grains includes 0.30 W/(m K) of tunnelling, which was calculated again with the walls' scattering added to the modes' widths. The values by axis within one grain include tunnelling.", "Tunnelling isn't calculated again for the mean values without four-phonon scattering and with one isotope of each element, but is held at 0.30 W/(m K).", "By the fitted force constants, the lowest optical mode at Γ is 68 cm⁻¹, moving the atoms mostly along a, with 52% of its kinetic energy on Ca (21% on Ca1 and 21% on Ca2) and 38% on P (19% on P2 and 10% on P3); and the lowest mode of the waves that double the cell, at q = (0, 0, 1/2), is 46 cm⁻¹, moving the atoms mostly along a, with 51% of its kinetic energy on Ca (18% on Ca1 and 17% on Ca2), 38% on P (14% on P2 and 12% on P3) and 11% on Al. A mode can be low because its atoms are heavy, so these shares needn't show which atom is held most loosely.", "A separate calculation of its harmonic spectrum, by frozen waves, found no imaginary mode at its own wavevectors.", "The remaining notes are on the crystal's structure and ground state.", "Learned potentials relaxed some other structures of this formula and put them higher, and DFT didn't calculate them, so one may still be lower."]}, "run_times": {"this_property": ["Drawing of randomly displaced supercells: 2 s on 4 vCPUs (Intel Xeon).", "r²SCAN single point, 54 runs: from 10 s (112 atoms, 2 k-points) to 87 s (140 atoms, 2×2×2 k-mesh) on 16 vCPUs (AMD EPYC), summing to 27 min.", "r²SCAN DFPT permittivity and Born charges with their ground state (28 atoms, 40 k-points, further k-points of its own for the field's response): 75 s on 16 vCPUs (AMD EPYC).", "phono3py and FourPhonon, phonon Boltzmann transport with three-phonon scattering and randomly sampled four-phonon processes, after a fit of force constants to given forces (28 atoms, 195 three-phonon q-points): 7.8 min on 16 vCPUs (AMD EPYC).", "Together these used 9.6 vCPU-hours."]}}